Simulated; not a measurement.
{"formula": "CsCr(SeO4)2", "space_group": "P-3", "property": "refractive index and optical absorption", "method": {"name": "r²SCAN by independent particles, moved to HSE06's gap, without excitons, local fields, phonons or spin–orbit coupling", "program": "dft", "known_error": "We have no test on magnets, and in our tests on 54 other crystals with direct gaps over 1.2 eV, it missed the refractive index measured below the gap by 3% on average."}, "notes": ["In a magnet one shift for all transitions is crude, and those within an ion's own shell, which colour many such crystals, are missing.", "The onsets share the error of HSE06's gap. In our tests on 44 magnetic insulators of 3d metals, HSE06 missed the measured gap, mostly an edge of absorption, by 0.7 eV on average, and was usually too wide.", "The remaining notes are on the crystal's structure and ground state.", "r²SCAN can choose the wrong magnetic order, or give one to a crystal that really has none."], "caution": "Some of these results are doubtful; see the notes after them.", "structure": {"cell": {"a": 4.991, "c": 9.086}, "sites": [["Cs", "1a", 0, 0, 0], ["Cr", "1b", 0, 0, 0.5], ["Se", "2d", "1/3", "2/3", 0.3137], ["O", "2d", "1/3", "2/3", 0.1356], ["O", "6g", 0.0369, 0.3349, 0.3709]], "relaxed_in": "r²SCAN", "starting_structure": "a calculated one, made by putting other elements into a structure from the Materials Project or the Crystallography Open Database and relaxing it with the learned potential PET-OMat"}, "values": {"refractive_index_at_long_wavelengths": 1.71, "electronic_permittivity": 2.91, "refractive_index_at_589_nm": 1.73, "refractive_index_at_589_nm_by_polarisation": {"across c": 1.73, "along c": 1.72}, "birefringence_at_long_wavelengths": 0.014, "birefringence_at_589_nm": 0.016, "abbe_number": 46, "onset_of_direct_absorption_at_1_per_μm_eV": 5.15, "onset_above_band_gap_eV": 0.33, "onset_of_direct_absorption_at_10_per_μm_eV": 6.32, "direct_absorption_at_589_nm_per_μm": 0, "efficiency_of_an_ideal_solar_cell_0.5_μm_thick_by_direct_absorption_percent": 0.0}, "ground_state": {"method": "r²SCAN", "program": "dft", "energy_above_hull_meV_per_atom": 0, "magnetic_order": "antiferromagnetic"}, "notes_on_the_results": {"notes": ["Every transition is moved up by 1.98 eV, which makes the least direct gap 4.84 eV, as in HSE06. That is also its band gap, to within 0.02 eV.", "The transition across r²SCAN's least direct gap is forbidden or nearly so: its Kane energy 2|p|²/m is under 0.01 eV. No transition at that point up to 3.0 eV higher has a mean Kane energy of 1 eV.", "Direct absorption that is under 1 per μm, but can still matter in a thick piece, begins at the least direct gap of 4.84 eV.", "Some polarisation reaches 1 per μm at 5.12 eV, and at 6.25 eV all of them do, a spread of 1.13 eV. By axis, it is first reached at 5.14 eV across c and 5.92 eV along c.", "Up to 12 eV, the mean ε₂, smoothed by 0.1 eV, has peaks of 1.4 at 6.5 eV, 3.5 at 7.7 eV, 2.8 at 8.7 eV and 2.9 at 11.7 eV.", "The order of its spins splits polarisations that the given structure makes alike, so the spread of the onsets is unsure, and the birefringence may owe something to that order.", "The remaining notes are on the crystal's structure and ground state.", "Without a U, the gap in r²SCAN of a compound with moments on an open d shell can be several times too narrow."]}, "run_times": {"this_property": ["HSE06 single point with band energies (24 atoms, 20 k-points, bands at 7 k-points, spin-polarised): 3.8 min on 16 vCPUs (Intel Xeon).", "r²SCAN single point with independent-particle optics (24 atoms, 128 k-points, 193 bands, k·p interpolation between the k-points, spin-polarised): 82 s on 16 vCPUs (AMD EPYC).", "r²SCAN single point with independent-particle optics (24 atoms, 128 k-points, 1 k-point for the optics, 50 empty bands, spin-polarised): 40 s on 16 vCPUs (AMD EPYC).", "Together these used 94 vCPU-minutes."]}}